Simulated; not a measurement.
{"formula": "ScNi4Ga", "space_group": "F-43m", "property": "optical response and colour of a metal", "method": {"name": "r²SCAN", "program": "dft", "known_error": "In our tests on 21 metals, its reflectance near 633 nm missed the measured one by 4 percentage points in the median, but by 19 to 28 in copper, TiN and AuAl₂, and in an earlier test by 38 in VN."}, "notes": ["The spectrum is that of independent particles, without local fields or spin–orbit coupling. The free electrons' damping isn't calculated, but taken as 0.1 eV. The transitions between bands are smeared by 0.1 eV, and their lifetimes, which would smooth peaks and dips, are left out.", "A reflectance is a flat surface's at normal incidence, and the colour is that of its mirror reflection in daylight. They and ε are means over polarisations. The film is free-standing and has that mean ε, and the sunlight is AM1.5G. The sphere is far smaller than the wavelength, and a value for a range is a mean over photon energy. The dip is the lowest clear local minimum from 390 to 750 nm, and its place is only rough.", "The lowest plasmon is taken as the first energy at which ε₁ rises through zero with an ε₂ under 2, or under 5 if that zero is sharp. The strongest peak of energy loss can lie far higher. Over 8 eV ε₁ often grazes zero, so the plasmon can be many eV wide, and another zero could have counted. Its energy hasn't been tested against measurement."], "caution": "The crystal's structure or ground state is in some doubt; see the notes after the results.", "values": {"unscreened_plasma_energy_of_free_electrons_eV": 3.59, "lowest_plasmon_eV": 14.27, "interband_onset_eV": null, "reflectance_percent": {"450 nm": 51, "550 nm": 50, "633 nm": 57, "650 nm": 59}, "permittivity_at_633_nm": {"ε1": -5.3, "ε2": 15}, "dip_in_reflectance": {"wavelength_nm": 410, "reflectance_percent": 45}, "interband_ε2": {"0.5 eV": 131, "0.75 eV": 58, "1 eV": 48, "1.25 eV": 42, "1.5 eV": 36, "2 eV": 14, "3 eV": 13, "5 eV": 8.7}, "plasmonic_quality_−ε1/ε2_at_633_nm": 0.36, "colour_CIELAB": {"L*": 77, "a*": 4, "b*": 1, "C*": 4}, "sunlight_absorbed_by_an_opaque_piece_percent": 38, "daylight_through_a_10_nm_film_percent": 29, "absorption_of_a_small_sphere_in_water_um2_per_um3": {"400 to 700 nm": 17, "700 to 1350 nm": 3.8}, "mean_interband_ε2_from_800_to_2500_nm": 54}, "structure": {"cell": {"a": 6.702}, "sites": [["Sc", "4a", 0, 0, 0], ["Ni", "16e", 0.6242, 0.6242, 0.6242], ["Ga", "4c", 0.25, 0.25, 0.25]], "relaxed_in": "r²SCAN", "starting_structure": "a calculated one from the Alexandria database"}, "ground_state": {"method": "r²SCAN", "program": "dft", "energy_above_hull_meV_per_atom": 19, "magnetic_order": "none"}, "notes_on_the_results": {"notes": ["The mean ε₁ first rises through zero at 0.28 eV, but with an ε₂ of 131 that is too damped to count as a plasmon. The lowest zero that is sharp, or has little loss, is the plasmon at 14.27 eV.", "Up to 8 eV, the mean ε₂ of the transitions between bands has local peaks of 156 at 0.4 eV and 15 at 4.3 eV. It is already over 1 at 0.3 eV, the lowest energy that is looked at, so no onset is given. A clear window, in which it stays under 1 just above the plasmon, is looked for only where the plasmon lies under 5 eV.", "The absorption of a small sphere of it in water has no strong, clear peak between 0.5 and 5 eV, but rises to 61 μm² per μm³ by 5 eV. The sphere's plasmon needs ε₁ near −3.5 and a small ε₂.", "The remaining notes are on the crystal's structure and ground state.", "Another structure of this formula, one built by analogy with a form of CeNi₄Ga, in space group Cmmm, lies 19 meV per atom below the crystal."]}, "run_times": {"this_property": ["r²SCAN single point with independent-particle optics (6 atoms, 9×9×9 k-mesh, 99 bands, k·p interpolation between the k-points): 32 s on 4 vCPUs (AMD EPYC)."]}}